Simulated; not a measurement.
{"formula": "Sc3CrS6", "space_group": "R-3", "property": "refractive index and optical absorption", "method": {"name": "r²SCAN by independent particles, moved to HSE06's gap, without excitons, local fields, phonons or spin–orbit coupling", "program": "dft", "known_error": "We have no test on magnets, and in our tests on 54 other crystals with direct gaps over 1.2 eV, it missed the refractive index measured below the gap by 3% on average."}, "notes": ["In a magnet one shift for all transitions is crude, and those within an ion's own shell, which colour many such crystals, are missing.", "HSE06 can open a false gap in a magnetic chalcogenide, pnictide or intermetallic compound of V, Cr, Fe, Co or Ni that is really a metal, or make a real gap far too wide: in one of our tests three times the measured one.", "The onsets share the error of HSE06's gap. In our tests on 44 magnetic insulators of 3d metals, HSE06 missed the measured gap, mostly an edge of absorption, by 0.7 eV on average, and was usually too wide.", "The remaining notes are on the crystal's structure and ground state.", "r²SCAN can choose the wrong magnetic order, or give one to a crystal that really has none."], "caution": "The crystal's structure or ground state is in some doubt; see the notes after the results.", "values": {"refractive_index_at_long_wavelengths": 2.8, "electronic_permittivity": 7.85, "refractive_index_at_589_nm": 3.47, "refractive_index_at_589_nm_by_polarisation": {"across c": 3.4, "along c": 3.62}, "birefringence_at_long_wavelengths": 0.024, "birefringence_at_589_nm": 0.225, "abbe_number": null, "onset_of_direct_absorption_at_1_per_μm_eV": 1.98, "onset_above_band_gap_eV": 0.32, "onset_of_direct_absorption_at_10_per_μm_eV": 2.23, "direct_absorption_at_589_nm_per_μm": 6.6, "efficiency_of_an_ideal_solar_cell_0.5_μm_thick_by_direct_absorption_percent": 18.7}, "structure": {"cell": {"a": 6.378, "c": 17.191}, "sites": [["Sc", "3a", 0, 0, 0], ["Sc", "6c", 0, 0, 0.3163], ["Cr", "3b", 0, 0, 0.5], ["S", "18f", 0.0149, 0.3151, 0.5835]], "relaxed_in": "r²SCAN", "starting_structure": "a calculated one from the Alexandria database"}, "ground_state": {"method": "r²SCAN", "program": "dft", "energy_above_hull_meV_per_atom": 54, "magnetic_order": "ferromagnetic"}, "notes_on_the_results": {"notes": ["Every transition is moved up by 0.61 eV, which makes the least direct gap 1.96 eV, as in HSE06. The band gap in HSE06 is 1.66 eV, and without phonons nothing is absorbed between the two.", "The transition across r²SCAN's least direct gap, at Γ, is allowed: its Kane energy 2|p|²/m is 1.57 eV, as a mean over polarisations (2.4 across c and 0.00 along c). That is summed over the 2 transitions within about 0.03 eV of the lowest.", "Some polarisation reaches 1 per μm at 1.97 eV, and at 2.09 eV all of them do, a spread of 0.11 eV. By axis, it is first reached at 1.97 eV across c and 2.09 eV along c.", "Up to 9 eV, the mean ε₂, smoothed, has peaks of 3.9 at 2.4 eV, 8.9 at 3.6 eV and 8.6 at 6.0 eV.", "Light of 589 nm lies above the direct gap, so the index there is the real part of a complex one, which we haven't tested and which can change fast with the wavelength. The mean index doesn't rise from 656 nm to 486, where it is 3.23 and 3.08, so it has no Abbe number.", "Sunlight (AM1.5G) offers 23.6 mA/cm² above the band gap of 1.66 eV, of which a film 500 nm thick on a mirror, with no reflection at its front, absorbs 15.0 by direct transitions. With only the radiative loss of a perfect absorber with that gap, a film's efficiency would be 18.7%. With so indirect a gap a real film also absorbs with a phonon's help, as silicon does, and could be far more efficient.", "The remaining notes are on the crystal's structure and ground state.", "Without a U, the gap in r²SCAN of a compound with moments on an open d shell can be several times too narrow."]}, "run_times": {"this_property": ["HSE06 single point with band energies (10 atoms, 50 k-points, bands at 2 k-points, spin-polarised): 28 s on 16 vCPUs (AMD EPYC).", "r²SCAN single point with independent-particle optics, 2 runs (10 atoms, 256 k-points, spin-polarised): 21 s (1 k-point for the optics, 35 empty bands) and 3.0 min (60 empty bands) on 16 vCPUs (AMD EPYC).", "Together these used 61 vCPU-minutes."]}}